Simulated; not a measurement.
{"formula": "NiRh2S4", "space_group": "Fd-3m", "property": "magnetic moments under pressure", "method": {"name": "r²SCAN, from cells of slightly less and more volume with the shape and atoms relaxed, at 0 K", "program": "dft", "known_error": "In our tests of r²SCAN on three strongly magnetic metals, the net moment's fall with pressure was within 12% of the measured one in two of them, but three times too small in YFe₂, and in 29 crystals whose d ln m/d ln V was 1 or more, another meta-GGA found no magnetic order in half, and typically differed by a factor of two in the rest."}, "notes": ["The remaining notes are on the crystal's structure and ground state.", "Without a U, r²SCAN can turn an insulating sulfide or selenide with moments into a metal, as r²SCAN did GaV₄S₈ in our tests, though most such metals had no gap in HSE06 either."], "caution": "Some of these results are doubtful; see the notes after them.", "values": {"log_moment_slope_with_log_volume": null, "hydrostatic_bulk_modulus_GPa": 98.9}, "structure": {"origin_choice": 2, "cell": {"a": 9.682}, "sites": [["Ni", "8a", 0.125, 0.125, 0.125], ["Rh", "16d", 0.5, 0.5, 0.5], ["S", "32e", 0.2554, 0.2554, 0.2554]], "relaxed_in": "r²SCAN", "starting_structure": "a calculated one from the Materials Project"}, "ground_state": {"method": "r²SCAN", "program": "dft", "energy_above_hull_meV_per_atom": 0, "magnetic_order": "antiferromagnetic"}, "notes_on_the_results": {"notes": ["With 2% less and more volume (steps of 0.02 in ln V), and the shape and atoms relaxed, in the same magnetic order, the pressure changes by +2.04 and −1.92 GPa, which is a bulk modulus of 98.9 GPa.", "The moments are lost when squeezed, so no slope is given. From the squeezed cell to the stretched one, the integral of the spin density's size is 0.015, 0.122 and 0.161 μB per atom.", "Its elastic constants give a hydrostatic bulk modulus of 106 GPa instead, so the modulus and any slopes are rough.", "The remaining notes are on the crystal's structure and ground state.", "Only some starts reach its moments, and DFT often gives such a metal moments that the real one lacks, so this one's may not be real."]}, "run_times": {"this_property": ["r²SCAN relaxation in a fixed cell, 6 runs (28 atoms, 242 k-points, spin-polarised): from 87 s (3 steps) to 4.9 min (4 steps) on 16 vCPUs (AMD EPYC), summing to 24 min."]}}